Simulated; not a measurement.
{"formula": "BiZnVO5", "space_group": "P2_1/c", "property": "band gap under pressure", "method": {"name": "r²SCAN, from cells of slightly less and more volume with the shape and atoms relaxed, at 0 K", "program": "dft", "known_error": "In our tests of r²SCAN on nine mostly stiff crystals without moments, the gap's dE/d ln V was on average 1.0 eV from the measured one and its dE/dP 7 meV per GPa, though a soft crystal's error per GPa can be many times that."}, "notes": ["The slopes leave out spin–orbit coupling, which can change them.", "The remaining notes are on the crystal's structure and ground state.", "With spin–orbit coupling a gap in r²SCAN is usually too narrow, so it needn't be nearer the real one than the gap without."], "caution": "Some of these results are doubtful; see the notes after them.", "structure": {"cell": {"a": 5.266, "b": 11.692, "c": 7.867, "beta": 112.78}, "sites": [["Bi", "4e", 0.0696, 0.0946, 0.1825], ["Zn", "4e", 0.4504, 0.0823, 0.8286], ["V", "4e", 0.1832, 0.6494, 0.9695], ["O", "4e", 0.1589, 0.1729, 0.6358], ["O", "4e", 0.2483, 0.5756, 0.1707], ["O", "4e", 0.2368, 0.0248, 0.9823], ["O", "4e", 0.2936, 0.5692, 0.8252], ["O", "4e", 0.3197, 0.715, 0.51]], "relaxed_in": "r²SCAN", "starting_structure": "a calculated one from the Materials Project"}, "values": {"gap_slope_with_pressure_meV_per_GPa": -2.3, "gap_slope_with_log_volume_eV": 0.17, "least_direct_gap_slope_with_log_volume_eV": 0.03, "hydrostatic_bulk_modulus_GPa": 72.4}, "ground_state": {"method": "r²SCAN", "program": "dft", "energy_above_hull_meV_per_atom": 11, "band_gap_eV": 3.28, "band_gap_with_spin_orbit_eV": 3.18, "magnetic_order": "none"}, "notes_on_the_results": {"notes": ["With 2% less and more volume (steps of 0.02 in ln V), and the shape and atoms relaxed, the pressure changes by +1.55 and −1.34 GPa, which is a bulk modulus of 72.4 GPa. Each 1% of volume changes a by 0.34%, b by 0.32% and c by 0.29%, and the angles too.", "The r²SCAN gap changes by −4 meV when squeezed and by +3 meV when stretched, so dE/d ln V is 0.17 eV and dE/dP is −2.3 meV per GPa.", "The least direct gap changes by −1 meV when squeezed and by 0 meV when stretched, so its dE/d ln V is 0.03 eV and its dE/dP is −0.5 meV per GPa.", "A slope of under 1 eV in the volume is within the method's error, so even its sign is unsure.", "The remaining notes are on the crystal's structure and ground state.", "Learned potentials relaxed some other structures of this formula and put them higher, and DFT didn't calculate them, so one may still be lower.", "The ground state's band edges weren't searched for again with spin–orbit coupling, so its gap with that may be too wide.", "Without spin–orbit coupling, a wide gap in r²SCAN of an oxide of Bi is typically within about 10% of the measured edge of absorption."]}, "run_times": {"this_property": ["r²SCAN relaxation in a fixed cell, 9 runs (32 atoms, 108 k-points): from 25 s (4 steps) to 2.5 min (7 steps) on 16 vCPUs, summing to 12 min.", "r²SCAN single point with band energies, 3 runs (32 atoms, 24 k-points): from 10 s (bands at 34 k-points) to 21 s (bands at 33 k-points) on 16 vCPUs, summing to 45 s.", "Together these used 3.4 vCPU-hours."]}}